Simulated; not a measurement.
{"formula": "ScFe2", "space_group": "P6_3/mmc", "property": "relaxed structure and ground state", "method": {"name": "BLYP", "program": "dft", "in_general": "The crystal is relaxed with density functional theory in a plane-wave PAW code, using BLYP, a GGA functional, with spin. DFT starts from a learned potential's guess (PET-MAD or PET-OMat) where that lies near the starting structure, and from the starting structure too where the guess goes far. A few collinear magnetic orders are tried wherever a moment survives, and the relaxation keeps the starting symmetry unless such an order lowers it. All this is at 0 K, for perfectly ordered crystals, without zero-point energy, spin–orbit coupling, a Hubbard U or long-range dispersion forces."}, "values": {"volume_Å3_per_atom": 14.45, "density_g_per_cm3": 6.0, "formation_energy_eV_per_atom": -0.3, "band_gap_eV": 0.0, "magnetic_order": "ferromagnetic", "net_spin_moment_μB_per_formula_unit": 2.71, "largest_atomic_spin_moment_μB": 1.7}, "structure": {"cell": {"a": 4.963, "c": 8.13}, "sites": [["Sc", "4f", "1/3", "2/3", 0.0625], ["Fe", "2a", 0, 0, 0], ["Fe", "6h", 0.8318, 0.6636, 0.25]], "relaxed_in": "BLYP", "starting_structure": "a calculated one from the Materials Project", "before_relaxation": {"space_group": "P6_3/mmc", "cell": {"a": 4.988, "c": 8.138}, "sites": [["Sc", "4f", "1/3", "2/3", 0.0633], ["Fe", "2a", 0, 0, 0], ["Fe", "6h", 0.8331, 0.6662, 0.25]]}}, "notes_on_the_results": {"notes": ["Relaxed ScFe₂: space group P6_3/mmc, 12 atoms in the primitive cell, 14.45 Å³ per atom, 6.00 g/cm³", "Neighbours: Sc has 12 Fe at 2.91 Å and 4 Sc (3 at 3.04 and 1 at 3.05 Å). Fe1 has 6 Fe at 2.49 Å and 6 Sc at 2.91 Å [icosahedron]. Fe2 has 6 Fe (2 at 2.46, 2 at 2.49 and 2 at 2.50 Å) and 6 Sc at 2.91 Å [icosahedron].", "Formation energy: −0.300 eV per atom, from hcp Sc (space group P6_3/mmc) and ferromagnetic bcc Fe (space group Im-3m).", "Magnetism: ferromagnetic, with a net moment of 2.71 μB per formula unit (μ₀M = 0.728 T). The moments within atomic spheres, whose radii are about 0.4 of each atom's shortest bond and so grow with it, are Sc −0.37, Fe1 1.64, Fe2 1.70 μB. The opposed moments on Sc are too small to count in the order's name, and over 0.5 μB they would make it ferrimagnetic.", "This is the lowest state found from 18 collinear starts. On the structure relaxed from parallel spins, rougher runs with fewer k-points give the states these energies in meV per Fe, by the share of pairs that are opposed: parallel, 0; none of Fe2–Fe2 at 2.46 Å, half of Fe1–Fe2 at 2.49 Å and none of Fe1–Fe1 at 4.06 Å, +34; none of Fe2–Fe2 at 2.46 Å, half of Fe1–Fe2 at 2.49 Å and all of Fe1–Fe1 at 4.06 Å, +50. With each relaxed and with the full k-points, the best other state lies 30 meV per Fe higher. The list leaves out further states, from +56 up.", "Band gap (BLYP): none, so it is a metal. The density of states at the Fermi level, averaged over about 0.1 eV, is 0.80 per eV per atom. Its spin polarisation is 10%, in favour of the majority spin."]}, "run_times": {"this_calculation": ["BLYP single point, 7 runs (12 atoms, spin-polarised): from 14 s (75 k-points) to 2.9 min (245 k-points, light settings) on 4 vCPUs (AMD EPYC), summing to 7.5 min.", "BLYP single point, 7 runs (spin-polarised, light settings): from 47 s to 5.8 min (both of those: 12 atoms, 245 k-points) on 16 vCPUs, summing to 18 min.", "BLYP relaxation, 2 runs (12 atoms, 320 k-points, spin-polarised, 6 steps): 9 to 15 s each on 16 vCPUs (AMD EPYC).", "BLYP single point, 7 runs (12 atoms): from 10 s (245 k-points, light settings) to 66 s (600 k-points, spin-polarised) on 4 vCPUs (AMD EPYC), summing to 3.1 min.", "BLYP single point, 3 runs (24 atoms, 120 k-points, spin-polarised, light settings): 13 to 23 s each on 16 vCPUs (AMD EPYC), summing to 56 s.", "BLYP single point, with its SCF unconverged (12 atoms, 245 k-points, spin-polarised, light settings): 3.0 min on 4 vCPUs (AMD EPYC).", "BLYP single point with band energies (12 atoms, 600 k-points, bands at 125 k-points, spin-polarised): 13 s on 16 vCPUs (AMD EPYC).", "Together these used 6.0 vCPU-hours."]}}